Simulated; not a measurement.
{"formula": "Co4PdGa5", "space_group": "P4/mmm", "property": "magnetic ground state among collinear orders", "method": {"name": "r²SCAN", "program": "dft", "known_error": "On metals of V to Ni other than oxides and halides in our tests, it told rightly whether a magnet has a net moment or is an antiferromagnet in 82 of 96, made strong magnets' net moments 14% too large on average, and gave moments to 13 of 22 that have no magnetic order. Its competing phases and elements may have used any of our builds. Put on one zero, their energies agreed within 0.13 meV per atom in nine of ten, but about one magnetic run in fifty ended in another state."}, "notes": ["The moments are spins alone, and a site's is that within a sphere whose radius is about 0.4 of its atom's shortest bond.", "A label such as Co1 counts that element's sites, in the structure's order.", "r²SCAN puts the magnetic metals Cr, Fe and Co too low in energy beside many of their compounds, so one that has been made can seem unstable, most of all where that element is among its competing phases.", "Plain r²SCAN's moments in the antiferromagnetic metals that we tested were about right where the measured ones are large, but 1 to 2 μB too high where those are about 2 μB or less. Plain r²SCAN also gives moments, small or large, to many metals that have no magnetic order."], "caution": "Some of these results are doubtful; see the notes after them.", "structure": {"cell": {"a": 2.907, "c": 14.487}, "sites": [["Co", "2g", 0, 0, 0.2102], ["Co", "2g", 0, 0, 0.4041], ["Pd", "1a", 0, 0, 0], ["Ga", "1d", 0.5, 0.5, 0.5], ["Ga", "2h", 0.5, 0.5, 0.1162], ["Ga", "2h", 0.5, 0.5, 0.3074]], "relaxed_in": "r²SCAN", "starting_structure": "a calculated one from the Alexandria database"}, "values": {"magnetic_order": "antiferromagnetic", "kind_of_order_is_decided_in_this_method": true, "net_moment_μB_per_formula_unit": 0.0, "site_moments_μB": {"Co1": [0.91, -0.91], "Co2": [0.75, -0.75], "Pd": [0.06, -0.06]}, "list_of_orders": [{"order": "the ground state's order (spins opposed in all of the Co2–Co2 pairs at 2.81 Å, all of the Co1–Co2 pairs at 2.84 Å and none of the Co1–Co1 pairs at 2.89 Å)", "energy_meV_per_magnetic_atom": -13.9}, {"order": "spins opposed in all of the Co2–Co2 pairs at 2.81 Å, half of the Co1–Co2 pairs at 2.84 Å and none of the Co1–Co1 pairs at 2.89 Å", "energy_meV_per_magnetic_atom": -11.4}, {"order": "spins opposed in none of the Co2–Co2 pairs at 2.81 Å, none of the Co1–Co2 pairs at 2.84 Å and half of the Co1–Co1 pairs at 2.89 Å", "energy_meV_per_magnetic_atom": -6.8}, {"order": "parallel spins", "energy_meV_per_magnetic_atom": 0}]}, "ground_state": {"method": "r²SCAN", "program": "dft", "energy_above_hull_meV_per_atom": 28}, "notes_on_the_results": {"notes": ["By their coarse meshes of k-points, the list's energies can be several meV off.", "Spins are opposed in all of the Co2–Co2 pairs at 2.78 Å and in all of the Co1–Co2 pairs at 2.81 Å.", "This is the lowest state found from 34 collinear starts. The list's distances and energies, per Co, are from rougher runs with fewer k-points, on the structure relaxed from parallel spins. With the two compared states relaxed and with the full k-points, this state lies 16.3 meV per Co below parallel spins. The list leaves out further states, from −3.7 up."]}}